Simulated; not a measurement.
{"film": "amorphous Na₂Si₂O₅", "gas": "He", "method": "Plane-wave PAW DFT in VASP 6.6.1, at Γ, in fixed periodic cells with one neutral molecule or atom of the gas. The learned potential PET-MAD-S 1.6, with D3, proposed the sites and paths, and chose the optimiser's steps. Any structure here was then relaxed on r²SCAN+rVV10's own forces, with a cutoff of 400 eV and VASP's standard PAW datasets for most non-metals. Those settings also gave the vibrations, and leave multiple bonds such as N₂'s about 1% too long. Energies are single points at those structures, with more accurate datasets and a cutoff of 600 eV, in r²SCAN+rVV10, rev-vdW-DF2, PBE0-D3(BJ) and r²SCAN. The last lacks long-range dispersion, and any of them may prefer another site or path than the first's. Spin is assumed to be absent. Energies have no zero-point or thermal term, unless they say so.", "cells": "The film is modelled by 6 periodic cells, with no surface, which were chosen from 8 for a low energy, a wide gap and few dangling bonds. First the learned potential PET-MAD-S 1.6 quenched them from the melt at a median of about 70 K/ps, with springs to keep hot anions from pairing. r²SCAN, in an earlier build of our DFT code, then aged each by keeping whichever of over 100 local disturbances lowered it, and r²SCAN+rVV10 relaxed it to zero stress. This case tried 5 of them, with their atoms relaxed again in VASP.", "check_against_measurements": "This case has no verdict of its own. r²SCAN+rVV10's medians, with zero-point energy, were compared with measurements by marks that were set beforehand. For He, Ne, H₂, O₂, Ar and N₂ in plain, melt-quenched amorphous SiO₂ they're 0.07 eV from silica glass's heats of solution on average, and five bind too strongly. That passes the mark of 0.1 eV, but is 64% of their mean size, so it shows little more than that they're small. SiO₂ of ordinary density that was built by bond switching does the same.", "known_errors": "These are in r²SCAN+rVV10, with percentages of the values' mean size. A case's cells scatter by 0.12 eV (33%) on average, as a standard deviation, so a median of five is itself rough. In cells of 22 films, nearly all of light elements, eight k-points, relaxing at the final settings, or single points in a second code (our DFT code) each moved the value by at most 0.006 eV (under 2%) on average, as did eight copies of the cell with one molecule, in the learned potential. A harder search from another seed found a site more than 0.05 eV lower in 1 of 30 cells, by 0.38 eV (57% of that one).", "film_alone": {"atoms_in_a_cell": {"Na": 24, "O": 60, "Si": 24}, "density_g_per_cm3": 2.49, "median_gap_at_Γ_eV": {"r²SCAN+rVV10": 4.05, "rev-vdW-DF2": 3.43, "PBE0-D3(BJ)": 6.0, "r²SCAN": 4.17}}, "definitions": "A cell's energy of solution is that of moving one molecule or atom from the vacuum to the lowest site found in that cell, and is negative where it binds. The gas has to stay whole, with no new covalent bond, though it may bind to a metal's ion, and H₂O, NH₃, HF and H₂ to any cation. The potential relaxed it from dozens of starts in each cell, and r²SCAN+rVV10 from the lowest few of those. A real film also has rare sites that cells so small lack, which could hold the first of a gas more tightly. The gas's vibrations are harmonic, with the film held. One whose force constant is negative or under 0.05 eV/Å² is listed as soft, and is raised to that wherever it's used. The film's strain energy is that of its atoms as they stand, with the gas taken away, minus the relaxed film's. Two of the film's atoms count as bonded up to 0.33 Å beyond their covalent radii's sum, but not a metal to a metal, Si or Ge, nor two cations that only share an edge. A bond is listed as broken or made only if their distance also changes by more than 0.5 Å.", "cells_with_a_value": 5, "median_energy_of_solution_eV": {"r²SCAN+rVV10": -0.02, "rev-vdW-DF2": -0.01, "PBE0-D3(BJ)": -0.02, "r²SCAN": 0.02}, "methods_with_dispersion_agree": {"on_the_sign": true, "spread_eV": 0.01}, "r²SCAN+rVV10's_median_with_the_gas's_zero-point_energy_eV": 0.0, "by_cell": {"cell 1": {"energy_above_the_free_gas_eV": {"r²SCAN+rVV10": 0.02, "rev-vdW-DF2": 0.05, "PBE0-D3(BJ)": 0.02, "r²SCAN": 0.07}, "r²SCAN+rVV10": {"zero-point_energy_above_the_free_gas's_eV": 0.03, "gas's_wavenumbers_per_cm": [90, 180, 240], "nearest_contacts_Å": "He···Na 2.35, He···Na 2.56, He···O 2.68, He···O 2.71, He···O 2.85, He···O 2.86", "gas's_Bader_charge": -0.02, "from_its_centre_to_the_untouched_film's_nearest_atom_Å": 2.31, "film's_largest_move_Å": "Na 0.06", "film's_strain_energy_eV": 0.01, "film's_bonds_changed": "none", "film's_atoms_within_4_Å_of_that_centre": "Na -1.68 -0.28 1.62; Na -0.20 -2.39 -0.91; O 1.54 -2.12 0.55; O 1.63 2.11 -0.51; O -2.82 -0.15 -0.38; O 2.04 -0.01 -1.99; Si 2.79 0.99 -0.96; Na 0.94 2.32 1.87; O -1.62 0.44 -2.77; O -0.94 1.53 2.82; Si -2.85 0.73 -1.69; O -1.49 -2.58 1.72; O 3.49 0.42 0.30; Si 0.82 3.08 -1.52; O 0.42 2.26 -2.85; O 0.55 -2.06 -3.01; O -0.52 3.64 -0.76; Si 1.94 -1.34 -2.95; O -2.72 2.34 -1.49; Na 0.45 -2.55 2.99"}}, "cell 2": {"energy_above_the_free_gas_eV": {"r²SCAN+rVV10": -0.02, "rev-vdW-DF2": -0.01, "PBE0-D3(BJ)": -0.02, "r²SCAN": 0.03}, "r²SCAN+rVV10": {"zero-point_energy_above_the_free_gas's_eV": 0.02, "gas's_wavenumbers_per_cm": ["soft", 90, 220], "nearest_contacts_Å": "He···Na 2.67, He···O 2.69, He···Na 2.82, He···O 2.85, He···Na 3.04, He···O 3.12", "gas's_Bader_charge": -0.02, "from_its_centre_to_the_untouched_film's_nearest_atom_Å": 2.67, "film's_largest_move_Å": "O 0.05", "film's_strain_energy_eV": 0.0, "film's_bonds_changed": "none", "film's_atoms_within_4_Å_of_that_centre": "Na -0.71 -1.68 -1.95; O 1.85 -0.38 1.91; Na -0.74 -0.42 2.68; O -2.27 0.58 -1.62; Na 1.63 2.29 -1.17; O -0.01 1.25 -2.86; Si -1.35 1.74 -2.22; O 1.49 -1.42 -2.36; O -2.61 -1.69 -0.53; O -3.02 0.55 0.89; O -1.12 2.86 -0.98; Si 1.96 1.25 2.31; Si -3.26 -0.18 -0.57; O 2.34 2.11 1.06; O -1.59 -2.23 1.92; O 0.55 1.57 3.06; Si -2.64 -2.69 0.83; O 3.15 0.88 -2.13; Si 2.17 -1.67 2.85; O 2.71 -2.85 -0.47"}}, "cell 3": {"energy_above_the_free_gas_eV": {"r²SCAN+rVV10": -0.02, "rev-vdW-DF2": -0.01, "PBE0-D3(BJ)": -0.02, "r²SCAN": 0.02}, "r²SCAN+rVV10": {"zero-point_energy_above_the_free_gas's_eV": 0.03, "gas's_wavenumbers_per_cm": [80, 130, 190], "nearest_contacts_Å": "He···Na 2.54, He···O 2.75, He···O 2.87, He···O 2.90, He···O 3.01, He···O 3.06", "gas's_Bader_charge": -0.01, "from_its_centre_to_the_untouched_film's_nearest_atom_Å": 2.51, "film's_largest_move_Å": "Na 0.05", "film's_strain_energy_eV": 0.0, "film's_bonds_changed": "none", "film's_atoms_within_4_Å_of_that_centre": "Na 0.41 -2.31 0.97; O 1.98 -1.31 -1.39; O 0.39 1.69 2.28; O -2.53 1.21 0.74; O 0.28 -0.97 2.84; O -1.06 2.76 -0.77; Si -2.37 1.76 -0.81; O -2.39 0.68 -1.96; O 2.38 1.31 -1.68; O 2.41 2.17 0.81; Si 2.29 -0.11 -2.49; Si 0.67 0.51 3.35; O -0.98 -3.60 -0.26; Si 1.50 2.88 1.90; O 1.18 -0.11 -3.62; Si 3.41 1.79 -0.45; Na -0.71 1.16 -3.72; Na -1.47 3.30 1.64; Si -3.43 0.59 1.95"}}, "cell 4": {"energy_above_the_free_gas_eV": {"r²SCAN+rVV10": -0.03, "rev-vdW-DF2": -0.03, "PBE0-D3(BJ)": -0.05, "r²SCAN": 0.0}, "r²SCAN+rVV10": {"zero-point_energy_above_the_free_gas's_eV": 0.02, "gas's_wavenumbers_per_cm": ["soft", 80, 110], "nearest_contacts_Å": "He···Na 2.87, He···Na 2.89, He···Na 2.98, He···O 3.10, He···O 3.26, He···O 3.29", "gas's_Bader_charge": -0.01, "from_its_centre_to_the_untouched_film's_nearest_atom_Å": 2.87, "film's_largest_move_Å": "Na 0.03", "film's_strain_energy_eV": 0.0, "film's_bonds_changed": "none", "film's_atoms_within_4_Å_of_that_centre": "Na -1.11 2.60 0.49; Na 1.71 1.55 -1.74; Na -0.69 -2.85 -0.50; O 0.50 -1.84 -2.44; O -1.82 -2.36 1.32; O 1.28 3.03 -0.12; O 0.58 2.24 2.36; O -3.09 -0.99 -0.63; O 0.07 0.63 -3.27; Si -3.08 -1.51 0.93; Na 1.83 0.58 3.24; O -3.26 -0.19 1.91; Si 1.31 3.33 1.44; O -3.64 1.49 -0.11; Si 0.48 -0.88 -3.81; Na -1.18 1.44 3.53"}}, "cell 5": {"energy_above_the_free_gas_eV": {"r²SCAN+rVV10": -0.03, "rev-vdW-DF2": -0.03, "PBE0-D3(BJ)": -0.04, "r²SCAN": 0.01}, "r²SCAN+rVV10": {"zero-point_energy_above_the_free_gas's_eV": 0.02, "gas's_wavenumbers_per_cm": [80, 110, 150], "nearest_contacts_Å": "He···Na 2.72, He···Na 2.99, He···O 2.99, He···O 3.00, He···O 3.05, He···O 3.07", "gas's_Bader_charge": -0.02, "from_its_centre_to_the_untouched_film's_nearest_atom_Å": 2.71, "film's_largest_move_Å": "O 0.01", "film's_strain_energy_eV": 0.0, "film's_bonds_changed": "none", "film's_atoms_within_4_Å_of_that_centre": "Na 0.06 2.67 0.49; Na 0.44 -2.85 -0.79; O 2.26 -1.70 -0.98; O -2.16 2.04 -0.45; O -2.76 -1.10 0.68; O -1.41 0.04 2.72; O 1.16 2.04 -2.04; O -1.70 -2.20 -1.52; O 2.30 2.22 0.30; O -1.21 1.25 -2.74; Na 3.06 0.03 1.13; Si -2.99 -1.47 -0.89; Si -2.36 -1.18 2.24; Si -2.54 1.40 -1.90; Si 2.57 2.05 -1.25; O -0.14 -1.33 -3.33; O -3.25 -0.06 -1.68; O -0.24 2.45 2.86; O 3.41 0.67 -1.50; Si -1.59 1.66 3.04; Si 3.11 -0.86 -2.02; O -1.46 -2.49 2.48; Si 0.10 2.07 -3.29"}}}, "run_times": ["r²SCAN+rVV10 relaxation and vibrations of the free gas, in VASP (1 atoms): 45 s on 16 vCPUs (AMD EPYC).", "single points in r²SCAN+rVV10, then rev-vdW-DF2, then r²SCAN, then PBE0-D3(BJ), in VASP, 16 runs (1 to 109 atoms): 185 to 2,284 s each on 16 vCPUs (AMD EPYC, Intel Xeon).", "r²SCAN+rVV10 relaxation of the film alone, in VASP, 9 runs (108 atoms): 309 to 1,319 s each on 16 vCPUs (AMD EPYC, Intel Xeon).", "the search for sites and paths with the learned potential PET-MAD-S 1.6, 5 runs (109 atoms): 1,449 to 4,492 s each on 16 vCPUs (AMD EPYC, Intel Xeon).", "r²SCAN+rVV10 relaxation of the gas at a site, in VASP, 20 runs (109 atoms): 264 to 1,324 s each on 16 vCPUs (AMD EPYC, Intel Xeon).", "r²SCAN+rVV10 search for the saddle at a top, in VASP, 35 runs (109 atoms): 487 to 3,959 s each on 16 vCPUs (AMD EPYC, Intel Xeon).", "r²SCAN+rVV10 relaxations from both sides of the highest top, in VASP, 5 runs (109 atoms): 1,281 to 2,357 s each on 16 vCPUs (AMD EPYC).", "single points in r²SCAN+rVV10, in VASP, 10 runs (108 atoms): 300 to 586 s each on 16 vCPUs (AMD EPYC, Intel Xeon).", "r²SCAN+rVV10 vibrations of the gas in the held film, in VASP, 10 runs (109 atoms): 442 to 989 s each on 16 vCPUs (AMD EPYC, Intel Xeon)."]}